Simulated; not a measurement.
{"formula": "SrRuGe", "space_group": "P4/nmm", "property": "optical response and colour of a metal", "method": {"name": "r²SCAN+rVV10", "program": "dft", "known_error": "In our tests on 21 metals, its reflectance near 633 nm missed the measured one by 4 percentage points in the median, but by 19 to 28 in copper, TiN and AuAl₂, and in an earlier test by 38 in VN."}, "notes": ["The spectrum is that of independent particles, without local fields or spin–orbit coupling. The free electrons' damping isn't calculated, but taken as 0.1 eV. The transitions between bands are smeared by 0.1 eV, and their lifetimes, which would smooth peaks and dips, are left out.", "A reflectance is a flat surface's at normal incidence, and the colour is that of its mirror reflection in daylight. They and ε are means over polarisations. The film is free-standing and has that mean ε, and the sunlight is AM1.5G. The sphere is far smaller than the wavelength, and a value for a range is a mean over photon energy. The dip is the lowest clear local minimum from 390 to 750 nm, and its place is only rough.", "Local fields would change ε most for light polarised perpendicular to its layers."], "caution": "Some of these results are doubtful; see the notes after them.", "values": {"unscreened_plasma_energy_of_free_electrons_eV": null, "polarisation_of_plasmon_and_onset": "none, as they are those of the mean ε", "lowest_plasmon_eV": null, "interband_onset_eV": null, "reflectance_percent": {"450 nm": 38, "550 nm": 42, "633 nm": 42, "650 nm": 42}, "permittivity_at_633_nm": {"ε1": 3.3, "ε2": 13}, "dip_in_reflectance": {"wavelength_nm": 460, "reflectance_percent": 38}, "interband_ε2": {"0.5 eV": 1.3, "0.75 eV": 17, "1 eV": 36, "1.25 eV": 36, "1.5 eV": 21, "2 eV": 14, "3 eV": 10, "5 eV": 7.1}, "colour_CIELAB": {"L*": 71, "a*": 1, "b*": 3, "C*": 3}, "sunlight_absorbed_by_an_opaque_piece_percent": 51, "daylight_through_a_10_nm_film_percent": 35, "width_of_hyperbolic_range_eV": 0.0, "absorption_of_a_small_sphere_in_water_um2_per_um3": {"400 to 700 nm": 17, "700 to 1350 nm": 6.1}, "mean_interband_ε2_from_800_to_2500_nm": 25}, "structure": {"origin_choice": 2, "cell": {"a": 4.372, "c": 7.138}, "sites": [["Sr", "2c", 0.25, 0.25, 0.3132], ["Ru", "2a", 0.75, 0.25, 0], ["Ge", "2c", 0.25, 0.25, 0.8344]], "relaxed_in": "r²SCAN+rVV10", "starting_structure": "a calculated one from the Open Quantum Materials Database"}, "ground_state": {"method": "r²SCAN+rVV10", "program": "dft", "energy_above_hull_meV_per_atom": 2, "magnetic_order": "none"}, "notes_on_the_results": {"notes": ["In this method it is a semimetal, whose few free carriers depend on how the Fermi level is smeared. Their plasma energy comes out about 1.4 eV (1.6 across c and 0.7 along c), which is too rough to count as a value, and the plasmon gets none either.", "Up to 8 eV, the mean ε₂ of the transitions between bands has local peaks of 39 at 1.1 eV, 8.8 at 3.8 eV and 7.4 at 4.9 eV. It is already over 1 at 0.3 eV, the lowest energy that is looked at, so no onset is given.", "At 633 nm, by axis, ε is 3.5 + 16i across c and 3.0 + 8.0i along c. Depending on the polarisation, it reflects 47% across c and 33% along c, a contrast of 14 points.", "Between 0.5 and 5 eV, a small sphere of it in water absorbs with its most prominent peak at 4.43 eV, where its cross-section for each volume is 65 μm² per μm³ and ε is −1.6 + 4.8i for the polarisation that absorbs most. The sphere's plasmon needs ε₁ near −3.5 and a small ε₂.", "From 5.25 eV to 7.05 eV, ε₁ is negative for one polarisation and positive for another, and that is the widest of several such stretches. But to count as hyperbolic it has to be larger in size than ε₂ in both, and no such range is 0.05 eV wide. Within that stretch it comes nearest at 6.74 eV, where ε is 1.6 + 5.0i across c and −1.6 + 5.0i along c."]}, "run_times": {"this_property": ["r²SCAN+rVV10 single point with independent-particle optics (6 atoms, 400 k-points, 100-point k-mesh for the optics, 101 bands, k·p interpolation between the k-points): 41 s on 4 vCPUs (AMD EPYC)."]}}